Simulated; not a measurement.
{"film": "amorphous In–Ga–Mg oxide (In:Ga:Mg = 1:1:1)", "defect": "one added H", "series": "Added H atoms in amorphous In–Ga–Mg oxide (In:Ga:Mg = 1:1:1), from site to site", "method": "Plane-wave PAW DFT in our DFT code, at the one k-point (¼, ¼, ¼) and at the film's own fixed lattice. r²SCAN found the structures, with the middle of a smooth cutoff at 330 eV in the searches and then at 540 eV. HSE06, DD-PBE0 and HISS are single points at those structures, at 510 eV. DD-PBE0 has 1/ε∞ = 0.3 of exact exchange, by the film's calculated ε∞, and HISS is a double range-separated hybrid. An even number of electrons was relaxed without spin, and then tested for a lower magnetic state in r²SCAN, but in the hybrids only at saddles with a narrow gap. \"HSE06, relaxed\" is no single point, but has each structure converged again in HSE06. At each charge DFT relaxed starting structures about the site, and for a full shell that stayed there a learned potential proposed more. The lowest form at the site was taken, which needn't be the lowest in the cell. Where hops were searched, it then settled, step by step, into any lower minimum that it reaches with its electrons kept, either over less than 0.2 eV or, if that minimum is no hop away, by a way no higher than its lowest hop. Values are for the settled form unless they say otherwise. H was searched throughout one sphere, of radius 3.5 Å about an O, so its forms lie at different places. At +1 it's a hydroxyl. At −1 it was searched as H⁻ on metal, and separately as a hydroxyl beside two electrons that metals trap within 4.2 Å of the H, and a level takes the lower of those in each method unless it says otherwise. That second search mostly began by drawing two metals together as the O between them made way, or by making room for a lone pair on any Sn, Sb or Ge. It had no learned potential, hops or settling, so how fast its form arises is unknown, and charge 0 wasn't started from it. A formation energy has the Fermi level at the conduction edge, counts O from ½O₂ and H from ½H₂ at rest, and has Kumagai and Oba's correction for a charge's images. A level (q/q′) is the Fermi level at which those charges tie. Levels are counted from the same method's conduction edge in the perfect cell, with its atoms at rest, so a negative one is in the gap and a positive one in the band. That edge is at Γ, from a 2×2×2 mesh. Electrons that spread over more than a quarter of the atoms are the band's, and give no value. Atoms' shares and charges, lengths and harmonic wavenumbers are r²SCAN's. A free energy adds the ideal gas and three modes for each atom that comes or goes, and no other change in the film's vibrations or edges. To see whether the glass itself had relaxed, each full shell's form was undone, with any missing O put back in the best of up to 25 holes. A form one hop away wasn't, and may include such a gain. It's the end of one of the lowest few hops, and others may end lower. A metal counts as bonded to O and to H within 2.65 and 2.45 Å for In, 2.35 and 2.2 Å for Ga and 2.65 and 2.45 Å for Mg. A bond to O is broken or made if it passes that by 0.15 Å on both sides. Coordinates are in Å from the O, the vacant site, the H or the middle of two H.", "film's_making": "The film is modelled by 6 cubic and periodic cells of 154 atoms, with no surface and no hydrogen of their own. They're fully oxidised (In at +3, Ga at +3, Mg at +2), so no cation dopes them, and they have no carriers. A learned potential cooled each from a melt, at 30 K/ps from 1,900 to 700 K, at no pressure. Its cations began mixed at random, and cells so small can't show whether they would separate. r²SCAN relaxed the cells to zero pressure, though a cube keeps a shear stress, mostly of 1 to 2 GPa, and aged them: it put a vacancy (neutral, and +2) or a proton at each O, or a hydride beside each metal atom, relaxed, undid that and relaxed again, and kept forms that were over 0.04 eV lower with no O–O or metal–metal bond. A wider search can still find lower ones. A sputtered or ALD film isn't made so, and its structure may differ.", "known_errors": "A random sample of defects was repeated, across some tens of amorphous oxides of In or Sn with various other cations. At the same structures, 34 r²SCAN levels differed in VASP by 0.03 eV, and 70 formation energies by 0.05 (root mean squares; 2 and 4% of the gap). From each method's conduction edge, 136 levels lay on average 0.53 eV higher in r²SCAN than in the RPA with G₀W₀'s edge, and 0.38 higher in HSE06 (20 and 14% of G₀W₀'s gap). DD-PBE0's and HISS's differed from the RPA's by 2 and 4% of it (root mean squares), though their gaps are 19 and 23% wider. None of those was a one-electron level, or that of a hydroxyl's own search. At 16 sites in ten oxides with other cations than In, Ga and Zn, about 50% more starts were added to r²SCAN's search for a hydroxyl at −1. Fourteen kept their energy within 0.05 eV. One came out 0.09 eV higher, and one 0.74 lower, which lowers its level by about a third of r²SCAN's gap. The following tests are of the same methods in amorphous In–Ga–Zn oxides. At 34 sites r²SCAN's search was repeated with twice the effort and another seed. Of their 60 forms, 49 kept their energy within 0.05 eV. Seven came out lower, by up to 0.4 eV (about 30% of r²SCAN's gap), and four higher, by up to 0.75. Forms in five compositions were relaxed again in cells eight times as large, in r²SCAN at the lower cutoff and with no new search. Some bare vacancies then gave their electrons to the band, and fell by 0.4 to 1.5 eV (30% of r²SCAN's gap or more), so the small cell can hold forms that a film wouldn't. They were all three neutral ones whose filled level lay within 0.3 eV of the conduction edge, three of 13 from there to 0.7, and seven of nine at +1 within 0.6, but none of 13 deeper forms. With electrons kept at the defect, 39 levels moved by 0.05 eV (root mean square; 4% of that gap), and 81 formation energies by 0.06, but 20 others, in which more than five atoms move over 0.5 Å, by 0.18 (15%). Those tests were made before the hydroxyl was searched at −1. With about twice the starts its energy stayed within 0.05 eV at 17 of 24 sites, fell at six, by up to 0.3 eV (about 25% of r²SCAN's gap), and rose at one, by 0.4. A site then also starts from the whole cell's other minima, which lowered about one in eight, by a median of 0.3 eV and up to 1.2. Others may be missed by as much. In cells eight times as large, 20 forms with two electrons trapped beside one H were relaxed again too. Five of the nine whose filled level lay over r²SCAN's conduction edge or within 0.3 eV of it gave them to the band, but none of 11 deeper ones. With their electrons kept, their levels moved by 0.05 eV (root mean square; 3% of r²SCAN's gap). With the hydroxyl, 13 r²SCAN levels differed in VASP by 0.02 eV (2% of the gap), and 11 lay on average 0.57 eV over the RPA's, HSE06's 0.36 over, DD-PBE0's 0.04 under and HISS's 0.06 over (19, 12, 1 and 2% of G₀W₀'s gap). The correction for images puts its whole charge at the H, which by a model of two point charges lowers its level by about 0.02 eV.", "lab_check": "Nothing that this method gives for defects in this film has been checked against measurements. Against six measured amorphous oxides with Sn or Mg, HSE06's gaps were on average 31% too narrow, and HISS's and DD-PBE0's 12 and 15% off (root mean squares). What follows is of the same method in oxides of In, Ga and Zn alone. We found no measured thermodynamic level or formation energy of this defect in an amorphous film, so those and their trends with composition are unchecked. r²SCAN and HSE06 make H a shallow donor in crystalline ZnO, In₂O₃ and β-Ga₂O₃, as H or muonium is observed to be, while DD-PBE0 and HISS put its (+1/−1) level 0.3 eV under β-Ga₂O₃'s conduction edge. In dense amorphous InGaZnO₄ each method makes the lowest H⁺ stabler than the lowest H⁻ up to the conduction edge, in all eight cells, and in HSE06 no neutral atom was stable at any of 58 sites, as measured carriers and muons imply. A hydroxyl beside two trapped electrons, which was searched after that check, is stabler than the cell's lowest H⁺ at the edge in one of them in DD-PBE0 and HISS, and in none in r²SCAN or HSE06. With no bar set, H⁻'s filled level there (at the 50 or so sites where it stood out from the valence band) was on average 27% shallower in HSE06 than a measured state that grows with H but may be OH's, and 3 to 6% deeper in HISS and DD-PBE0. Five of hydrogen's harmonic wavenumbers in crystalline ZnO and In₂O₃ were 5.3% from measured ones in r²SCAN (root mean square, with the stretches' anharmonicity taken out), which just misses our bar of 5%. HSE06's gap of amorphous InGaZnO₄ is 21% under measured ones, and DD-PBE0's and HISS's are 8 to 9% over.", "cell": {"atoms": "In22 Ga22 Mg22 O88", "side_Å": 12.46, "film's_density_g/cm³": 5.2}, "site": "cell 4, site 125, an O that was chosen at random, apart from its cell's others", "cell's_gap_eV": {"r²SCAN": 1.87, "HSE06": 2.9, "DD-PBE0": 4.09, "HISS": 3.84, "HSE06, relaxed": 2.98}, "calculated_static_permittivity_in_the_correction": 12.0, "charges": [{"charge": "+1", "starting_structures": "58, of which 11 went to another place or bonding", "hydrogen_is": "a hydroxyl", "hydrogen": [{"nearest_O_Å": 1.015, "next_O_Å": 1.55, "between_those_O_Å": 2.55, "nearest_O's_metals": "Ga at 1.84 Å (4 O), In at 2.12 Å (5 O)", "Bader_charge_e": 0.63}], "from_the_chosen_site_Å": 2.89, "film's_change": {"furthest_move": "Mg by 0.71 Å", "move_over_0.5_Å": "1 Mg", "bonds_broken": "2 Mg–O"}, "atoms_within_3.5_Å_xyz": "H 0.00 0.00 0.00; O 0.87 -0.25 -0.46; O -1.49 0.17 0.41; Mg -1.16 -1.32 1.53; Ga 2.18 1.03 -0.34; In -2.02 -0.06 -1.56; O -0.69 1.48 -2.13; In 1.73 -2.17 -0.24; O 0.26 -0.67 2.71; O 1.38 2.46 0.55; O -0.11 -2.83 0.65; In -0.39 2.93 -0.50; Mg -2.51 1.44 1.57; Mg 0.88 0.75 -3.20; O -1.46 -1.71 -2.57", "H's_wavenumbers_cm⁻¹": [2692, 1264, 1048], "formation_energy_eV": {"r²SCAN": -0.46, "HSE06": -0.33, "DD-PBE0": 0.14, "HISS": -0.04, "HSE06, relaxed": -0.27}, "of_which_the_images'_correction_in_r²SCAN_eV": 0.12, "to_add_for_a_free_energy_eV": {"for its H, against 0.05 bar of H₂": {"100 °C": 0.43}}}, {"charge": "0", "searched_without": "any start from the hydroxyl beside trapped electrons, which with one electron may be a form too, and the lowest", "starting_structures": "2, of which 2 gave electrons to the conduction band", "no_form": "r²SCAN found none here, and the hybrids weren't tried."}, {"charge": "−1", "searched_as": "H⁻ on metal", "starting_structures": "45, of which 5 gave electrons to the conduction band and 4 went to another place or bonding", "hydrogen_is": "H on metal", "hydrogen": [{"nearest_O_Å": 2.566, "its_metals": "In at 1.80 Å (5 O), Mg at 2.03 Å (5 O)", "Bader_charge_e": -0.51}], "from_the_chosen_site_Å": 2.2, "film's_change": {"furthest_move": "O by 0.38 Å"}, "atoms_within_3.5_Å_xyz": "H 0.00 0.00 0.00; In 0.19 1.04 -1.46; Mg -1.99 -0.18 0.39; O 2.32 0.95 -0.55; O -1.66 -1.85 -0.69; Mg -0.06 -2.59 -0.03; O -1.97 1.18 -1.38; O 1.34 -1.98 -1.32; O 0.29 2.78 0.22; O -1.83 1.50 1.54; O 0.85 -2.29 1.63; Ga 2.61 -0.72 -1.37; Mg -0.18 2.03 2.48; Ga 2.05 2.42 0.56; O -1.86 -1.16 2.37; O -0.17 -0.25 -3.25; Mg -1.85 2.70 -0.06", "H's_wavenumbers_cm⁻¹": [1528, 1015, 694], "highest_filled_Kohn–Sham_level_with_over_8%_on_H,_where_near_or_over_the_valence_edge_eV": {"r²SCAN": -1.31, "HSE06": -2.23, "DD-PBE0": -3.38, "HISS": -3.06, "HSE06, relaxed": -2.27}, "formation_energy_eV": {"r²SCAN": 0.74, "HSE06": 0.61, "DD-PBE0": 0.11, "HISS": 0.27, "HSE06, relaxed": 0.56}, "of_which_the_images'_correction_in_r²SCAN_eV": 0.12, "to_add_for_a_free_energy_eV": {"for its H, against 0.05 bar of H₂": {"100 °C": 0.32, "250 °C": 0.44}}}, {"charge": "−1", "searched_as": "a hydroxyl beside two trapped electrons", "starting_structures": "75, of which 15 gave electrons to the conduction band, 10 went to another place or bonding and 5 trapped their charge elsewhere in the film", "hydrogen_is": "a hydroxyl", "hydrogen": [{"nearest_O_Å": 0.966, "next_O_Å": 2.1, "between_those_O_Å": 2.65, "nearest_O's_metals": "Mg at 1.96 Å (5 O), Mg at 2.11 Å (4 O), In at 2.18 Å (6 O)", "Bader_charge_e": 0.58}], "trapped_electrons": {"of_the_highest_filled_level": "In with 3 O has 36% (and gains 1.07 e), Mg with 4 O has 10% (and gains 0.02 e)", "closest_of_those_metals": "In–Mg at 2.85 Å, against 3.15 in the perfect film"}, "from_the_chosen_site_Å": 2.27, "film's_change": {"furthest_move": "O by 1.84 Å", "move_over_0.5_Å": "1 O", "bonds_broken": "1 In–O", "bonds_made": "1 In–O"}, "atoms_within_3.5_Å_xyz": "H 0.00 0.00 0.00; O -0.73 0.02 -0.63; O 0.31 -1.88 0.89; Mg -0.58 -2.07 -0.85; O 1.67 1.30 -1.24; Mg -2.57 0.41 -0.07; In -0.36 1.48 -2.21; O 0.88 -1.60 -2.10; Ga -0.86 -1.52 2.29; Ga 2.11 -0.31 -2.13; O -2.36 -0.63 1.77; Mg -0.72 2.51 1.82; O -0.25 3.15 -0.51; Ga 1.51 2.83 -0.16; O -2.42 2.08 0.93; O 0.28 -0.50 3.40; Ga 1.95 -2.64 1.18", "H's_wavenumbers_cm⁻¹": [3713, 784, 744], "trapped_electrons'_Kohn–Sham_level_eV": {"r²SCAN": -0.33, "HSE06": -0.82, "DD-PBE0": -1.8, "HISS": -1.21, "HSE06, relaxed": -0.92}, "formation_energy_eV": {"r²SCAN": 0.21, "HSE06": 0.03, "DD-PBE0": -0.44, "HISS": -0.21, "HSE06, relaxed": -0.01}, "of_which_the_images'_correction_in_r²SCAN_eV": 0.09, "to_add_for_a_free_energy_eV": {"for its H, against 0.05 bar of H₂": {"100 °C": 0.44}}, "relaxed_at_+1,_in_r²SCAN_at_the_lower_cutoff": {"over_the_form_given_at_+1_eV": 1.24, "film's_furthest_atom_from_its_first_place_Å": 1.5}}], "level_(+1/−1)_from_the_conduction_edge_eV": {"r²SCAN": 0.34, "HSE06": 0.18, "DD-PBE0": -0.29, "HISS": -0.09, "HSE06, relaxed": 0.13}, "that_level_with_each_form_at_−1_eV": {"searched as H⁻ on metal": {"r²SCAN": 0.6, "HSE06": 0.47, "DD-PBE0": -0.01, "HISS": 0.15, "HSE06, relaxed": 0.42}, "searched as a hydroxyl beside two trapped electrons": {"r²SCAN": 0.34, "HSE06": 0.18, "DD-PBE0": -0.29, "HISS": -0.09, "HSE06, relaxed": 0.13}}, "stable_charge_at_the_conduction_edge,_before_any_hop": {"r²SCAN": "+1", "HSE06": "+1", "DD-PBE0": "−1", "HISS": "−1", "HSE06, relaxed": "+1"}, "those_methods_agree_on_it": false, "note_on_the_runs": "A run of rough relaxations has up to four, with the time of all and the steps of the longest.", "run_times": ["rough r²SCAN relaxations of a search, in our DFT code, 53 runs (154 to 155 atoms): 50 to 2,794 s each on 4 vCPUs (AMD EPYC, Intel Xeon).", "relaxations with a learned potential, and not DFT, 2 runs (155 atoms): 4 to 7 s each on one shared H100.", "r²SCAN relaxation and single point, in our DFT code, 5 runs (154 to 155 atoms): 197 to 759 s each on 8 vCPUs (AMD EPYC, Intel Xeon).", "single points in HSE06, DD-PBE0, HISS, with the search for lower states, in our DFT code, 3 runs (155 atoms): 544 to 780 s each on 16 vCPUs (AMD EPYC).", "HSE06 relaxation and single point, in our DFT code, 3 runs (155 atoms): 326 to 564 s each on 16 vCPUs (AMD EPYC, Intel Xeon).", "r²SCAN force constants by finite differences, in our DFT code, 3 runs (155 atoms): 161 to 625 s each on 8 vCPUs (AMD EPYC, Intel Xeon).", "the molecule H₂ in each method, in our DFT code (2 atoms): 104 s on 8 vCPUs (AMD EPYC).", "single points in HSE06, DD-PBE0, HISS, with the search for lower states, in our DFT code (154 atoms): 39 s on one H100.", "HSE06 relaxation and single point, in our DFT code (154 atoms): 21 s on one H100.", "single points in r²SCAN, HSE06, DD-PBE0, HISS, with the search for lower states, in our DFT code (154 atoms): 97 s on one H100.", "single points in HSE06, with the search for lower states, in our DFT code (154 atoms): 34 s on one H100."]}